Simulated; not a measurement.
{"formula": "SrAgSF", "space_group": "P4/nmm", "property": "point defect", "of": {"defect": "Ni on Ag's site"}, "method": {"name": "r²SCAN supercell at one k-point, searched from several starting structures in PBEsol, corrected for its size, and set against HSE06's band edges", "program": "VASP 6.6.1, with our DFT code for the band edges and the permittivity, and pydefect 0.10.1 for the correction", "known_error": "Twenty-nine levels of Ti to Cu, nearly all in tetrahedral semiconductors, were 0.2 eV from measured ones on average, but both in gaps of over 3.5 eV were 0.8 too high; formation energies were 0.5 eV off for Schottky and Frenkel pairs, nearly all in halides, and a like calculation of neutral oxygen vacancies was 0.8 eV off."}, "notes": ["Charges from +3 to −1 were calculated, in a supercell of 64 atoms whose images lie 11.5 Å apart. There, at one mean-value k-point, away from Γ, VASP relaxed 27 defect structures with PBEsol, and then, with r²SCAN, the best at each charge that the defect held. A relaxation stops, often at its first step in the second functional, once it is predicted to gain under 4 meV more in the first or 8 meV in the second, and that gain is counted. One that runs out of steps may have up to 50 meV left. The size correction (after Kumagai and Oba) uses a static permittivity of 11 to 26 by axis.", "Only the nearest neighbours are listed, so longer bonds may be left out.", "The remaining notes are on the crystal's structure and ground state.", "r²SCAN puts Cu's and Ag's filled d levels too high, so such a compound's gap is typically 0.6 to 1.1 eV too narrow, and can close."], "caution": "Some of these results are doubtful; see the notes after them.", "structure": {"origin_choice": 2, "cell": {"a": 4.066, "c": 9.117}, "sites": [["Ag", "2a", 0.75, 0.25, 0], ["Sr", "2c", 0.25, 0.25, 0.345], ["S", "2c", 0.25, 0.25, 0.8067], ["F", "2b", 0.75, 0.25, 0.5]], "relaxed_in": "r²SCAN", "starting_structure": "a calculated one from the Materials Project"}, "values": {"stable_charges": null, "transition_levels": null, "formation_energy_with_fermi_level_at_valence_band_top_eV": null, "formation_energy_with_fermi_level_in_mid_gap_eV": null}, "ground_state": {"method": "r²SCAN", "program": "our DFT code", "energy_above_hull_meV_per_atom": 0, "magnetic_order": "none"}, "notes_on_the_results": {"notes": ["The band edges are HSE06's, by our DFT code, 2.3 eV apart. Aligned by the mean electrostatic potential, HSE06's valence-band top lies 0.47 eV below r²SCAN's, and its conduction-band bottom 0.16 eV above r²SCAN's, whose gap is 1.69 eV with the supercell's settings. Unless it is said below, a deep level stays put while those edges move, so its depth changes by that edge's shift.", "The defect's levels aren't settled, since the perfect crystal itself gains by the distortion that the defect sets off.", "What follows is what came out all the same, and none of it is settled. Started from the distortion around one of the defect's states, the perfect supercell falls by 0.35 eV in PBEsol, and each state's energy may hold a gain of that kind. As the Fermi level rises through the gap, the defect's charge goes from +2 to +1, then 0, then −1. (+2/+1) lies 0.22 eV above the valence-band top and 2.10 eV below the conduction-band bottom. (+1/0) lies 0.80 eV above the valence-band top and 1.51 eV below the conduction-band bottom. (0/−1) lies 1.74 eV above the valence-band top and 0.58 eV below the conduction-band bottom.", "At a charge of +1, with two unpaired electrons and 77% of the atoms' spin on one Ni, it has 4 S at 2.41 Å and 4 Ag at 2.85 to 3.06 Å, where Ag had 4 S at 2.69 Å and 4 Ag at 2.88 Å. At a charge of 0, with one unpaired electron and 85% of the atoms' spin on one Ni, it has 2 S at 2.18 Å and 4 Ag at 2.78 to 3.01 Å, where Ag had 4 S at 2.69 Å and 4 Ag at 2.88 Å (of which 2 S are now 3.75 Å away), and lies 1.4 Å off the site, and 3 Ag atoms have moved 1.3 to 1.5 Å off their sites. At a charge of +2, with three unpaired electrons and 58% of the atoms' spin on one Ni, it has 4 S at 2.30 Å and 4 Ag at 2.99 Å, where Ag had 4 S at 2.69 Å and 4 Ag at 2.88 Å. At a charge of −1, it has 2 S at 2.17 Å and 4 Ag at 2.68 to 3.00 Å, where Ag had 4 S at 2.69 Å and 4 Ag at 2.88 Å (of which 2 S are now 3.81 Å away), and lies 1.4 Å off the site, and 3 Ag atoms have moved 1.2 to 1.6 Å off their sites.", "Formation energy, not settled: 0.51 eV with the Fermi level in mid-gap (−0.52 eV at the valence-band top and −0.07 eV at the conduction-band bottom), under the conditions of growth that favour the defect most, with chemical potentials, counted from the elements at 0 K, of −0.47 eV for Ni and 0.00 eV for Ag, in equilibrium with elemental Ag, solid SrF₂ from the Materials Project, solid SrS from the Materials Project and solid NiS. Where the energy is below zero, the defect would form until it had moved the Fermi level.", "At a charge of +1 the defect can capture an electron from the conduction-band bottom, which frees 1.51 eV. Its luminescence isn't settled, since its levels aren't, so these numbers are only for information. The atoms then move, by 28.0 amu^½ Å in mass-weighted distance, and give 1.20 eV to phonons, so the emission peaks at 0.31 eV. Of that relaxation, 0.29 eV is the correction for the cell's size, mostly for the ions' polarisation beyond it. The motion and its forces are only those within the cell. By the forces that set off that motion, the phonons' mean energy is 11 meV, and so the Huang–Rhys factor is 113. That makes the band 0.27 eV wide at half its height in the cold, and 0.59 eV at 300 K. The two states' parabolas cross 0.02 eV up, which is the classical barrier to capture without light. Any error in HSE06's gap passes into these energies.", "At a charge of +3 at least one starting structure didn't settle, or rearranged the whole cell, and is left out. Where Ni has a partly filled d or f shell, its levels are less sure, since r²SCAN misplaces such a shell. That near the valence-band top, and at so high a charge, (+2/+1) may not lie in the gap at all, given the error of the correction for the cell's size.", "Another form of this crystal is 3 meV per atom lower, so this one may be unstable to a distortion that this supercell can't hold."]}, "run_times": {"this_property": ["Our DFT code, r²SCAN single point (8 atoms, 64 k-points): 5 s on 4 vCPUs (AMD EPYC).", "Our DFT code, HSE06 single point (8 atoms, 64 k-points): 16 s on 16 vCPUs (AMD EPYC).", "Our DFT code, r²SCAN single point with band energies (8 atoms, 128 k-points, bands at 4 k-points): 7 s on 4 vCPUs (AMD EPYC).", "Our DFT code, r²SCAN DFPT Γ-point phonons, permittivity and Born charges with their ground state (8 atoms, 100 k-points, further k-points of its own for the field's response): 27 s on 16 vCPUs (AMD EPYC).", "Our DFT code, r²SCAN DFPT Γ-point phonons with their ground state (8 atoms, 384 k-points): 41 s on 16 vCPUs (AMD EPYC).", "pydefect, finite-size charge corrections, 29 runs: 2 to 4 s each on 4 vCPUs, summing to 71 s.", "Its runs, timed or not, include those on the perfect crystal, and any on an element, but not those behind its hull of competing phases."]}}